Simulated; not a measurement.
{"formula": "CuMg2(PO4)2", "space_group": "P-1", "property": "dielectric response", "method": {"name": "r²SCAN finite displacements for the vibrations and the Born charges, by forces and Berry phases, and HSE06 perturbation theory for the electronic permittivity, at 0 K, in its magnetic order", "program": "dft", "known_error": "In our tests of this method on magnetic insulators in which HSE06 gave a value, most of them with a U, the electronic permittivity was typically 5% from the measured one (12 crystals, whose mean errors reached 10%), and the static one typically 7% (15, many measured at room temperature, whose mean errors reached 21%)."}, "notes": ["Perturbation theory here doesn't take r²SCAN with spin, so the electronic permittivity is HSE06's, on the same structure.", "The indices and the reflectance, at normal incidence, hold well below the gap and above the vibrations, and the polarisability is by Clausius and Mossotti's relation. A single permittivity is a mean over directions, and the single index and the reflectance follow from the mean electronic permittivity. The principal indices are listed lowest first, and the birefringence is their spread.", "Tensors have x along a and y in the plane of a and b, and a Born tensor is that of the atom at its site's listed position, with a row for each direction of the field. An element's sites are numbered in the structure's order.", "The listed frequencies are harmonic, at Γ and transverse, with each degenerate set given once. Stability away from Γ wasn't calculated.", "The remaining notes are on the crystal's structure and ground state.", "r²SCAN can choose the wrong magnetic order, or give one to a crystal that really has none."], "caution": "The crystal's structure or ground state is in some doubt; see the notes after the results.", "structure": {"cell": {"a": 4.836, "b": 5.248, "c": 6.42, "alpha": 71.35, "beta": 86.95, "gamma": 68.59}, "sites": [["Cu", "1a", 0, 0, 0], ["Mg", "2i", 0.2849, 0.2459, 0.3082], ["P", "2i", 0.3604, 0.3538, 0.7745], ["O", "2i", 0.1491, 0.6606, 0.6621], ["O", "2i", 0.2377, 0.2232, -0.0041], ["O", "2i", 0.3312, 0.6402, 0.1724], ["O", "2i", 0.399, 0.1586, 0.6316]], "relaxed_in": "r²SCAN", "starting_structure": "a calculated one from the Open Quantum Materials Database"}, "values": {"static_permittivity": 6.08, "electronic_permittivity": 2.75, "ionic_permittivity": 3.34, "refractive_index": 1.66, "principal_refractive_indices": [1.595, 1.669, 1.705], "birefringence": 0.11, "reflectance_below_the_gap": 0.061, "electronic_polarisability_Å3_per_formula_unit": 12.6, "static_permittivity_tensor": [[6.23, 0.02, 0.28], [0.02, 5.97, 0.29], [0.28, 0.29, 6.05]], "electronic_permittivity_tensor": [[2.9, 0, 0.05], [0, 2.73, -0.1], [0.05, -0.1, 2.61]], "born_charges_e": [{"site": "Cu", "mean": 1.89, "tensor": [[2.5, -0.05, 0.32], [0.08, 1.9, -0.34], [0.06, -0.5, 1.27]]}, {"site": "Mg", "mean": 2.2, "tensor": [[2.02, 0.01, 0.1], [-0.08, 2.3, 0.11], [0.12, 0.07, 2.28]]}, {"site": "P", "mean": 3.43, "tensor": [[3.86, 0.17, -0.5], [-0.22, 3.13, -0.35], [0.22, 0.17, 3.31]]}, {"site": "O1", "mean": -1.61, "tensor": [[-1.64, 0.28, -0.06], [0.46, -1.84, 0.34], [-0.21, 0.25, -1.33]]}, {"site": "O2", "mean": -1.62, "tensor": [[-1.82, -0.35, 0.71], [-0.24, -1.26, 0.15], [0.37, 0.12, -1.78]]}, {"site": "O3", "mean": -1.67, "tensor": [[-2.45, -0.01, -0.33], [0.05, -1.32, 0.25], [-0.39, 0.21, -1.23]]}, {"site": "O4", "mean": -1.68, "tensor": [[-1.21, -0.07, -0.08], [0, -1.95, -0.33], [-0.15, -0.57, -1.88]]}], "infrared_active_frequencies_cm-1": [133, 189, 229, 255, 287, 305, 334, 408, 419, 426, 529, 564, 617, 627, 941, 970, 1007, 1116], "permittivity_that_each_adds": [0.2, 0.23, 0.01, 0.39, 0.02, 0.38, 0.63, 0.19, 0.16, 0.18, 0.05, 0.1, 0.14, 0.11, 0.06, 0.2, 0.16, 0.13], "other_optical_frequencies_cm-1": [142, 188, 205, 221, 248, 304, 326, 393, 443, 450, 488, 583, 619, 634, 940, 964, 1070, 1113], "highest_polar_longitudinal_frequency_cm-1": 1203}, "ground_state": {"method": "r²SCAN", "program": "dft", "energy_above_hull_meV_per_atom": 0, "magnetic_order": "ferromagnetic", "kind_of_order_is_decided_in_this_method": false}, "notes_on_the_results": {"notes": ["Of the 3.34 that the ions add to the mean permittivity, 0.63 comes from the vibration at 334 cm⁻¹ (kinetic energy 49% Mg, 33% O and 14% Cu), 0.39 from that at 255 cm⁻¹ (67% O and 22% Cu) and 0.38 from that at 305 cm⁻¹ (67% Mg, 19% O and 10% Cu). The lowest vibration that adds 0.1 or more is at 133 cm⁻¹ (68% Cu and 22% O), and adds 0.20. The polar vibrations' mean frequency, weighted by what each adds and taken over inverse squares, is 294 cm⁻¹.", "The lowest optical vibration's kinetic energy is 68% Cu and 22% O, and the highest one's 58% O and 42% P.", "The structure's symmetry forbids piezoelectricity.", "For comparison, the crystal was relaxed again and calculated wholly in PBEsol, with a U of 7 eV on Cu. Its volume there is 0.7% larger. Its gap on the k-mesh is then 2.04 eV. That gives a mean electronic permittivity of 3.13 and a static one of 6.67, with the lowest vibration at 121 cm⁻¹. That relaxation, and any run in PBEsol with phonons or Berry phases, count in this record's times, but not in its values.", "The remaining notes are on the crystal's structure and ground state.", "The magnetic order is undecided, since the lowest states are too close to rank with confidence.", "The gap depends on the order: in r²SCAN and on the same k-points, another state, with opposed spins and no net moment, has a gap that is 0.07 eV wider.", "Without a U, the gap in r²SCAN of a compound with moments on an open d shell can be several times too narrow."]}, "run_times": {"this_property": ["r²SCAN finite-difference Γ-point phonons with their ground state (13 atoms, 120 k-points, spin-polarised): 5.1 min on 16 vCPUs (Intel Xeon).", "r²SCAN single point with Berry-phase polarisation, 40 runs (13 atoms, 180 k-points, spin-polarised): 8 to 31 s each on 16 vCPUs, summing to 11 min.", "HSE06 single point (13 atoms, 36 k-points, spin-polarised): 28 s on 16 vCPUs (Intel Xeon).", "HSE06 DFPT permittivity and Born charges with their ground state (13 atoms, 36 k-points, further k-points of its own for the field's response, spin-polarised): 9.6 min on 16 vCPUs (Intel Xeon).", "PBEsol+U single point, 4 runs (13 atoms, spin-polarised): from 9 s (48 k-points, light settings) to 14 s (75 k-points) on 4 vCPUs (AMD EPYC), summing to 45 s.", "PBEsol+U single point (13 atoms, 280 k-points, spin-polarised): 15 s on 16 vCPUs (AMD EPYC).", "PBEsol+U search for the lowest filling of the orbitals, 2 runs (13 atoms, 18 k-points, spin-polarised, light settings): 6 to 8 s each on 4 vCPUs (AMD EPYC).", "PBEsol+U relaxation (13 atoms, 75 k-points, spin-polarised, 6 steps): 13 s on 16 vCPUs (AMD EPYC).", "PBEsol+U single point with band energies, 3 runs (13 atoms, 280 k-points, spin-polarised): from 11 s (bands at 15 k-points) to 23 s (bands at 227 k-points) on 16 vCPUs (AMD EPYC), summing to 54 s.", "PBEsol+U DFPT Γ-point phonons, permittivity and Born charges with their ground state (13 atoms, 120 k-points, further k-points of its own for the field's response, spin-polarised): 85 s on 16 vCPUs (Intel Xeon).", "Together these used 7.8 vCPU-hours."]}}